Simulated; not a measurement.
{"formula": "MnNiIr6", "space_group": "P4/mmm", "property": "Bader charges", "method": {"name": "r²SCAN, with Bader's analysis of the density", "program": "our DFT code", "known_error": "In our tests on over 100 crystals, our DFT code's and VASP's mean charges of an element differed by 0.01 e in the median, and by about 0.3 e at most, in perchlorates, where our DFT code's match a calculation with all the electrons."}, "notes": ["A Bader charge is not an oxidation state: in a salt it's usually smaller, and in an alloy it also counts how the atoms share the space.", "Our own script averages the atoms' charges, and gives any maximum of the density on a bond between two like atoms of a non-metal or metalloid to those atoms.", "Electrons between the atoms, as in an electride, count as an atom's unless the density has a maximum there.", "The values leave out spin–orbit coupling.", "The remaining notes are on the crystal's structure and ground state.", "r²SCAN can give a metal moments that are too large, or that the real one lacks, and can choose the wrong order."], "structure": {"cell": {"a": 5.38, "c": 3.788}, "sites": [["Mn", "1a", 0, 0, 0], ["Ni", "1c", 0.5, 0.5, 0], ["Ir", "2f", 0, 0.5, 0], ["Ir", "4k", 0.2521, 0.2521, 0.5]], "relaxed_in": "r²SCAN", "starting_structure": "a calculated one from the Alexandria database"}, "values": {"mean_charges_e": {"Mn": 1.01, "Ni": 0.44, "Ir": -0.24}, "mean_basin_volumes_Å3": {"Mn": 8.9, "Ni": 9.4, "Ir": 15.2}}, "ground_state": {"method": "r²SCAN", "program": "our DFT code", "energy_above_hull_meV_per_atom": 62, "magnetic_order": "ferrimagnetic"}, "run_times": {"this_property": ["Our DFT code, r²SCAN single point with Bader charges (8 atoms, 784 k-points, spin-polarised): 2.8 min on 4 vCPUs (Intel Xeon)."]}}